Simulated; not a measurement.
{"formula": "BaAlNbO5", "space_group": "C2/c", "property": "point defect", "of": {"defect": "interstitial H"}, "method": {"name": "HSE06 supercell at one k-point, with the atoms held where r²SCAN left them after a search in PBEsol, and corrected for its size", "program": "VASP 6.6.1, with our DFT code for the band gap and the permittivities, and pydefect 0.10.1 for the correction"}, "notes": ["Charges from +1 to −1 were calculated, in a supercell of 80 atoms whose images lie 10.6 Å apart. There, at one mean-value k-point, away from Γ, VASP relaxed eleven defect structures with PBEsol, and then, with r²SCAN, the best at each charge that the defect held. A relaxation stops, often at its first step in the second functional, once it is predicted to gain under 4 meV more in the first or 8 meV in the second, and that gain is counted. One that runs out of steps may have up to 50 meV left. The size correction (after Kumagai and Oba) uses a static permittivity of 13 to 146 by axis.", "Only its likeliest places were calculated, so a lower one may have been missed. Only the nearest neighbours are listed, so longer bonds may be left out.", "The remaining notes are on the crystal's structure and ground state.", "In a wide-gap oxide of Ti, V, Nb, Ta, Mo or W, the gap in r²SCAN is typically 0 to 15% below the measured edge of absorption, by our tests."], "caution": "Some of these results are doubtful; see the notes after them.", "values": {"host_band_gap_eV": 4.48, "stable_charges": [1, 0, -1], "transition_levels": [{"charges": "+1/0", "above_valence_band_eV": 4.01, "below_conduction_band_eV": 0.47}, {"charges": "0/-1", "above_valence_band_eV": 4.31, "below_conduction_band_eV": 0.17}]}, "structure": {"cell": {"a": 7.042, "b": 9.358, "c": 7.524, "beta": 114.39}, "sites": [["Ba", "4e", 0, 0.3321, 0.25], ["Al", "4e", 0, 0.6898, 0.25], ["Nb", "4a", 0, 0, 0], ["O", "4e", 0, 0.0556, 0.25], ["O", "8f", 0.0856, 0.1989, 0.605], ["O", "8f", 0.204, 0.4281, 0.8987]], "relaxed_in": "r²SCAN", "starting_structure": "a guess, made by putting other elements into a known structure and scaling its cell"}, "ground_state": {"method": "r²SCAN", "program": "our DFT code", "energy_above_hull_meV_per_atom": 56, "magnetic_order": "none"}, "notes_on_the_results": {"notes": ["VASP then ran HSE06 on three of the defect's structures and on the perfect cell, with the atoms held. Those are the states that were stable in r²SCAN or might become so, and the hybrid hasn't tested any other charge. The valence-band top is the perfect cell's highest level, moved by r²SCAN's step from its k-point to the true top, and the gap of 4.5 eV is HSE06's by our DFT code.", "As the Fermi level rises through the gap, the defect's charge goes from +1 to 0, then −1. (+1/0) lies 4.01 eV above the valence-band top and 0.47 eV below the conduction-band bottom. (0/−1) lies 4.31 eV above the valence-band top and 0.17 eV below the conduction-band bottom.", "Counting from the valence-band top, the study from r²SCAN's energies, in the same gap, has (+1/0) at 3.78 eV; (0/−1) unsettled at 4.40 eV. That study's energy at a charge of 0 isn't plain r²SCAN's, whose self-interaction tends to spread a carrier. The trapped electron's energy is taken from its orbital, as calculated in the same structure without that carrier.", "At a charge of +1, it has 1 O at 0.97 Å. At a charge of 0, with one unpaired electron and 85% of the atoms' spin on one Nb, it has 1 O at 0.97 Å. At a charge of −1, it has 1 Nb at 1.75 Å and 1 Ba at 2.51 Å.", "With self-interaction taken out, the study in r²SCAN traps an electron 0.70 eV from the conduction-band bottom, at a charge of 0. Methods can differ by half an eV or more on such a carrier, even on one structure.", "In the study in r²SCAN, the last electron at a charge of −1 is bound hardly more deeply, if at all, than one that traps itself in the perfect crystal, which gains 0.44 eV with its self-interaction avoided. So it may belong or pass to the host, and that charge may not be stable. In such a compound of Nb, HSE06's gap may be too wide as well as too narrow, and the levels' depths err with it."], "on_the_method": {"known_error": "This sort of defect wasn't checked systematically, but donors' levels deeper than 0.1 eV were 0.3 eV from measured ones on average, and anion vacancies' 0.5 eV."}}, "run_times": {"this_property": ["Our DFT code, r²SCAN single point (16 atoms, 45 k-points): 12 s on 4 vCPUs (Intel Xeon).", "Our DFT code, HSE06 single point with band energies (16 atoms, 24 k-points, bands at 5 k-points): 64 s on 16 vCPUs (Intel Xeon).", "Our DFT code, r²SCAN single point with band energies (16 atoms, 84 k-points, bands at 4 k-points): 24 s on 4 vCPUs (Intel Xeon).", "Our DFT code, r²SCAN DFPT Γ-point phonons, permittivity and Born charges with their ground state (16 atoms, 45 k-points, further k-points of its own for the field's response): 67 s on 16 vCPUs (Intel Xeon).", "Our DFT code, r²SCAN DFPT Γ-point phonons with their ground state (16 atoms, 160 k-points): 63 s on 16 vCPUs (Intel Xeon).", "pydefect, finite-size charge corrections, 20 runs: 2 to 4 s each on 4 vCPUs, summing to 62 s.", "Its runs, timed or not, include those on the perfect crystal, and the semilocal search for the defect's structures."]}}